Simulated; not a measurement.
{"formula": "SrCdInGa2", "space_group": "I-4m2", "property": "plasma frequency and Fermi velocity", "method": {"name": "r²SCAN", "program": "The DFT code and BoltzTraP2 26.3.1", "known_error": "In our tests on 28 metals, its plasma frequencies missed the measured ones by 13% in the median and were mostly too high, most of all in the magnets Fe and FeSn, at 1.7 and 2.6 times the measured."}, "notes": ["BoltzTraP2 interpolated the bands from 153 irreducible k-points. The sums over the Fermi surface are at 300 K, without spin–orbit coupling. The plasma frequency is Drude's, unscreened. All electrons are taken to have one mean free path λ, which isn't calculated. Correlations that make electrons heavier are left out."], "structure": {"cell": {"a": 4.531, "c": 11.57}, "sites": [["Sr", "2a", 0, 0, 0], ["Cd", "2c", 0, 0.5, 0.25], ["In", "2d", 0, 0.5, 0.75], ["Ga", "4e", 0, 0, 0.3926]], "relaxed_in": "r²SCAN", "starting_structure": "a calculated one from the Alexandria database"}, "values": {"plasma_frequency_eV": 4.77, "rms_fermi_velocity_1e5_m_per_s": 9.27, "resistivity_times_mean_free_path_1e-16_ohm_m2": 21.3, "lowest_plasma_frequency_eV": 3.67, "highest_plasma_frequency_eV": 5.24, "resistivity_times_mean_free_path_along_best_axis_1e-16_ohm_m2": 18.3, "resistivity_times_mean_free_path_along_worst_axis_1e-16_ohm_m2": 31.4}, "ground_state": {"method": "r²SCAN", "program": "dft", "energy_above_hull_meV_per_atom": 0, "magnetic_order": "none"}, "notes_on_the_results": {"notes": ["The plasma frequency is 5.24 eV in the ab plane and 3.67 along c, with a root mean square of 4.77. On their own k-mesh, these sums have 0.24 states per eV and atom at the Fermi level.", "The resistivity times λ is 18.3 × 10⁻¹⁶ Ω m² in the ab plane and 31.4 along c, with a harmonic mean of 21.3."]}, "run_times": {"this_property": ["r²SCAN single point with band energies, 3 runs (5 atoms, 400 k-points): from 25 s (bands at 153 k-points) to 76 s (bands at 320 k-points) on 4 vCPUs (Intel Xeon), summing to 2.1 min.", "BoltzTraP2, band interpolation and Boltzmann transport, 2 runs (5 atoms): 8 s (2 bands, 66 irreducible k-points) and 10 s (3 bands, 153 irreducible k-points) on 4 vCPUs (Intel Xeon).", "Together these used 9.7 vCPU-minutes."]}}